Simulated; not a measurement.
{"material": "amorphous Y₀.₆Ga₀.₄O₁.₅ on monolayer MoTe₂", "family": "amorphous insulators on monolayer channels", "design": {"channel": "MoTe2", "host": "Y", "guest": "Ga", "share": 0.4, "nitrogen": 0}, "what": "one periodic stack of amorphous Y₀.₆Ga₀.₄O₁.₅ and monolayer MoTe₂, with two interfaces", "formula": "Ga23Mo12Y35H8O91Te24", "method": "A stack is periodic, with one perfect trigonal prismatic sheet of 12 formula units between the two faces of a film of the insulator. The film was melted and quenched alone by the learned potential PET-MAD, with every mass set to 25 u, and four hydrogens on each face, which extra anions balance (two H₂O in an oxide). Restraints kept it within 21 Å, the anions apart, and each hydrogen on an anion near its face. That potential, with D3's dispersion, laid the sheet on the film and set the stack's height. Then r²SCAN+rVV10 relaxed its atoms for up to about eight steps at Γ, and r²SCAN at one other k-point lined up the sheet and the film's middle by the potentials at their atoms. The insulator's edges are medians over 6 cells of the glass alone, which PET-MAD quenched and r²SCAN relaxed. They are from PBE0 with 1/ε∞ of exact exchange, in one snapshot of PET-MAD's zero-point and 300 K vibrations. The sheet is cut from the 2H crystal, as r²SCAN+rVV10 relaxes that. Its edges are the free sheet's in HSE06, each moved as spin–orbit coupling moves r²SCAN's. The code is our DFT code, but for the crystal, the spin–orbit shifts and the glass's ε∞, which are VASP's.", "check_against_measurements": {"summary": "This method failed its check, against 20 barriers for holes by photoemission on MoS₂ and WS₂ of one or more layers. A change of insulator was 1.31 eV off (root mean square), where 0.5 was allowed and predicting no change gives 1.28. The values were 1.0 eV off, and the worst, one each of TiO₂ and ZnO, 2.5 eV. Three changes of channel on silica were 0.95 eV off, against 0.57. Six conduction edges by internal photoemission were from 0.4 eV too low to 1.4 eV too high. These figures are from before hydrogen was tethered to the anions in the melt. The channel's gap, which the barrier for electrons subtracts, is unchecked, as are the density, the permittivity and the bonds.", "properties": {}}, "caveats": ["The barriers rest on the dipoles of the film's faces, which the potential and the assumed amount of hydrogen set, and the standard errors leave that out. The potential feels no long-range field, and nothing keeps a film unpolarised. So a stack's barriers are for the film's middle, between faces whose own can differ by 2 eV. An insulator that is grown on a sheet may meet it quite differently, and its screening of the sheet's gap isn't included.", "A stack has a gap if r²SCAN gives it over 0.3 eV at its one k-point. The others are averaged in, and the mean is unsound if they are the majority.", "By our own rule, a cell is partly crystallised if its cations' strongest Bragg peak is over half a perfect crystal's. Glassy ones have 0.15 to 0.4 of it, and some lie between.", "The hybrid's gaps of these glasses can miss those of real films by about 2 eV either way. Silica's is 9.9 eV against a measured 8.9 (Afanas'ev and Stesmans, 2000).", "The quick quench leaves defects in some films, such as molecules of water, or silicon with under four anions."], "this_stack": {"electron_barrier_ev": 2.484, "hole_barrier_ev": 1.625, "r2scan_gap_at_one_k_point_ev": 1.526}, "mean_of_all_stacks": {"electron_barrier_ev": 1.876, "hole_barrier_ev": 2.233, "percent_with_a_gap": 100.0}, "partly_crystallised": false, "strongest_bragg_peak_of_the_cations": 0.154, "closest_pair_across_without_hydrogen": {"atoms": "Te–O", "angstrom": 3.15}, "hydrogens_on_no_anion": 0, "oxygens_with_two_or_more_hydrogens": 1, "quench_ps": 15.0, "structure_from_learned_potential": {"lattice_angstrom": [[12.271, 0.0, 0.0], [-6.135, 10.627, 0.0], [0.0, 0.0, 25.605]], "sites_fractional": [["Mo", 0.1482, 0.657, 0.0666], ["Te", 0.817, 0.327, 0.9957], ["Te", 0.8139, 0.3235, 0.1362], ["Mo", 0.3144, 0.9914, 0.0663], ["Te", 0.9809, 0.6578, 0.9968], ["Te", 0.9812, 0.6575, 0.1367], ["Mo", 0.1446, 0.1549, 0.0679], ["Te", 0.8149, 0.8233, 0.9962], ["Te", 0.814, 0.8253, 0.1375], ["Mo", 0.3129, 0.4901, 0.0668], ["Te", 0.9821, 0.1574, 0.996], ["Te", 0.9785, 0.1565, 0.1377], ["Mo", 0.4802, 0.8267, 0.0656], ["Te", 0.1485, 0.4909, 0.9961], ["Te", 0.1475, 0.4901, 0.1372], ["Mo", 0.4814, 0.3242, 0.0665], ["Te", 0.146, 0.9897, 0.997], ["Te", 0.1477, 0.99, 0.1372], ["Mo", 0.6497, 0.6582, 0.0668], ["Te", 0.3101, 0.3195, 0.9984], ["Te", 0.3143, 0.3237, 0.1364], ["Mo", 0.8158, 0.991, 0.0658], ["Te", 0.4825, 0.6592, 0.9977], ["Te", 0.4808, 0.6598, 0.1352], ["Mo", 0.6482, 0.1609, 0.0645], ["Te", 0.3131, 0.8241, 0.9958], ["Te", 0.3149, 0.8248, 0.1363], ["Mo", 0.8139, 0.4913, 0.0669], ["Te", 0.4801, 0.1577, 0.9953], ["Te", 0.482, 0.158, 0.136], ["Mo", 0.9802, 0.8241, 0.0672], ["Te", 0.6477, 0.491, 0.9963], ["Te", 0.6469, 0.4907, 0.1372], ["Mo", 0.9821, 0.3242, 0.0666], ["Te", 0.6488, 0.9918, 0.9956], ["Te", 0.6482, 0.9949, 0.1335], ["O", 0.8776, 0.5113, 0.7515], ["Y", 0.5302, 0.471, 0.3984], ["Y", 0.6101, 0.2029, 0.5718], ["O", 0.6007, 0.4264, 0.319], ["O", 0.1675, 0.1705, 0.3119], ["Y", 0.8031, 0.154, 0.263], ["O", 0.1774, 0.5513, 0.3166], ["O", 0.5176, 0.0492, 0.7192], ["O", 0.8752, 0.7434, 0.4465], ["O", 0.3045, 0.1475, 0.8819], ["O", 0.3895, 0.3813, 0.4594], ["O", 0.9701, 0.5537, 0.6407], ["Y", 0.5742, 0.059, 0.7957], ["Y", 0.078, 0.9303, 0.447], ["Y", 0.7503, 0.5494, 0.8054], ["Y", 0.7794, 0.5891, 0.5127], ["O", 0.1394, 0.9327, 0.3586], ["O", 0.9326, 0.5517, 0.5124], ["Y", 0.9434, 0.3939, 0.8022], ["Y", 0.5304, 0.2464, 0.7169], ["O", 0.3806, 0.6451, 0.819], ["O", 0.7949, 0.1574, 0.4294], ["Y", 0.1798, 0.368, 0.3021], ["O", 0.6988, 0.473, 0.4365], ["O", 0.5882, 0.5222, 0.5468], ["Y", 0.3611, 0.0362, 0.3589], ["O", 0.436, 0.1629, 0.2859], ["Ga", 0.3149, 0.0899, 0.8135], ["Y", 0.1864, 0.7374, 0.3239], ["O", 0.124, 0.5803, 0.7894], ["O", 0.3968, 0.8855, 0.3428], ["O", 0.5357, 0.6699, 0.7252], ["O", 0.1843, 0.1386, 0.4685], ["O", 0.2837, 0.9301, 0.795], ["O", 0.1176, 0.7717, 0.4786], ["O", 0.4469, 0.0298, 0.6229], ["O", 0.1815, 0.8787, 0.6191], ["Ga", 0.6218, 0.5734, 0.706], ["O", 0.1027, 0.3622, 0.8348], ["O", 0.328, 0.8617, 0.5344], ["Ga", 0.9093, 0.1368, 0.3873], ["Y", 0.7119, 0.7864, 0.4362], ["O", 0.7298, 0.4159, 0.5719], ["O", 0.3436, 0.4143, 0.7993], ["O", 0.9082, 0.7345, 0.5883], ["Y", 0.9323, 0.7565, 0.6781], ["Y", 0.1368, 0.3156, 0.6802], ["Ga", 0.0478, 0.0242, 0.7582], ["O", 0.7937, 0.2614, 0.5262], ["Ga", 0.1982, 0.4715, 0.5744], ["O", 0.9082, 0.0248, 0.589], ["Ga", 0.4372, 0.6504, 0.6618], ["O", 0.021, 0.1188, 0.7062], ["Ga", 0.5076, 0.4985, 0.2887], ["O", 0.2205, 0.2455, 0.6237], ["Ga", 0.886, 0.8657, 0.5649], ["Y", 0.7301, 0.8328, 0.3048], ["O", 0.4134, 0.5195, 0.3422], ["O", 0.7112, 0.6752, 0.3618], ["O", 0.8239, 0.4405, 0.8553], ["O", 0.6032, 0.8223, 0.3697], ["O", 0.61, 0.6483, 0.2546], ["O", 0.5938, 0.8909, 0.7855], ["O", 0.9231, 0.917, 0.2877], ["Y", 0.2861, 0.9354, 0.6975], ["O", 0.2768, 0.5573, 0.6344], ["O", 0.7894, 0.0616, 0.3345], ["Ga", 0.29, 0.846, 0.4586], ["O", 0.7803, 0.6808, 0.7406], ["O", 0.4853, 0.1792, 0.8012], ["Ga", 0.2286, 0.4985, 0.7969], ["O", 0.5497, 0.7832, 0.6164], ["O", 0.1294, 0.5614, 0.5444], ["Y", 0.2274, 0.2816, 0.8535], ["O", 0.4019, 0.463, 0.8934], ["O", 0.9599, 0.0146, 0.396], ["O", 0.5835, 0.1723, 0.3774], ["O", 0.4408, 0.8457, 0.4467], ["O", 0.2449, 0.3865, 0.5302], ["O", 0.5214, 0.6291, 0.4421], ["Y", 0.6077, 0.9909, 0.395], ["O", 0.3908, 0.7711, 0.7004], ["O", 0.1923, 0.1316, 0.7961], ["O", 0.2159, 0.7107, 0.4045], ["Ga", 0.5799, 0.6609, 0.5754], ["O", 0.05, 0.3509, 0.6101], ["O", 0.5353, 0.5616, 0.6409], ["O", 0.6355, 0.0269, 0.5706], ["Y", 0.8443, 0.6159, 0.3801], ["O", 0.9146, 0.454, 0.4061], ["O", 0.9791, 0.353, 0.7176], ["O", 0.2438, 0.9104, 0.2588], ["Ga", 0.3849, 0.5191, 0.4892], ["Ga", 0.8265, 0.4699, 0.6831], ["O", 0.0091, 0.2028, 0.4965], ["O", 0.7286, 0.7693, 0.5345], ["Y", 0.1019, 0.7525, 0.7906], ["O", 0.7709, 0.0757, 0.6774], ["Y", 0.8124, 0.0977, 0.5165], ["O", 0.2379, 0.4846, 0.7267], ["Y", 0.9601, 0.4335, 0.3251], ["Y", 0.1688, 0.3034, 0.4452], ["O", 0.2555, 0.5208, 0.4437], ["O", 0.1285, 0.7387, 0.7096], ["Y", 0.0842, 0.7249, 0.5613], ["O", 0.5566, 0.2048, 0.4939], ["Ga", 0.3171, 0.9772, 0.5764], ["Y", 0.393, 0.6765, 0.388], ["O", 0.306, 0.0008, 0.4421], ["O", 0.439, 0.6426, 0.5389], ["O", 0.9933, 0.3041, 0.2692], ["Ga", 0.8866, 0.0244, 0.6616], ["Y", 0.5686, 0.9572, 0.6535], ["O", 0.6382, 0.6468, 0.827], ["O", 0.3312, 0.1319, 0.6936], ["O", 0.5114, 0.2977, 0.6298], ["O", 0.0759, 0.9019, 0.7314], ["O", 0.7355, 0.5451, 0.6597], ["O", 0.3168, 0.1255, 0.5605], ["O", 0.9123, 0.9518, 0.8015], ["O", 0.8293, 0.8638, 0.6806], ["O", 0.9329, 0.7255, 0.8334], ["O", 0.6776, 0.9304, 0.4721], ["Ga", 0.6189, 0.4572, 0.606], ["Y", 0.7388, 0.825, 0.7696], ["Ga", 0.3409, 0.2372, 0.3082], ["Ga", 0.3377, 0.2006, 0.6288], ["O", 0.752, 0.2912, 0.2921], ["O", 0.0297, 0.9465, 0.5273], ["O", 0.7312, 0.2954, 0.6729], ["O", 0.3613, 0.3649, 0.2628], ["O", 0.6746, 0.9374, 0.2464], ["O", 0.7642, 0.2084, 0.7794], ["Y", 0.085, 0.5644, 0.457], ["O", 0.9813, 0.6208, 0.3208], ["Ga", 0.0472, 0.0061, 0.3329], ["Ga", 0.8148, 0.225, 0.7099], ["Y", 0.1167, 0.1499, 0.5496], ["O", 0.3905, 0.2439, 0.3784], ["Y", 0.9228, 0.42, 0.5735], ["Y", 0.1325, 0.5716, 0.6943], ["O", 0.5894, 0.4358, 0.7472], ["Ga", 0.4705, 0.5542, 0.8308], ["Ga", 0.6, 0.2704, 0.3168], ["Y", 0.3827, 0.1987, 0.4702], ["Y", 0.732, 0.3002, 0.4459], ["Y", 0.5094, 0.8482, 0.527], ["Ga", 0.4557, 0.7479, 0.7622], ["O", 0.0529, 0.295, 0.3748], ["H", 0.1777, 0.926, 0.2472], ["H", 0.3227, 0.9894, 0.253], ["H", 0.5757, 0.6533, 0.2213], ["H", 0.5878, 0.9009, 0.2363], ["H", 0.9267, 0.8019, 0.8314], ["H", 0.8187, 0.4326, 0.8927], ["H", 0.429, 0.5106, 0.9253], ["H", 0.3799, 0.1741, 0.9021]]}, "structure_after_r2scan": {"lattice_angstrom": [[12.271, 0.0, 0.0], [-6.135, 10.627, 0.0], [0.0, 0.0, 25.605]], "sites_fractional": [["Mo", 0.0688, 0.6096, 0.0673], ["Te", 0.736, 0.2776, 0.9982], ["Te", 0.736, 0.2752, 0.1395], ["Mo", 0.2335, 0.9416, 0.0679], ["Te", 0.9002, 0.6089, 0.998], ["Te", 0.9035, 0.6115, 0.1386], ["Mo", 0.0695, 0.1092, 0.0681], ["Te", 0.735, 0.7763, 0.9969], ["Te", 0.7376, 0.7797, 0.1379], ["Mo", 0.2332, 0.4412, 0.0677], ["Te", 0.9022, 0.1102, 0.998], ["Te", 0.901, 0.1092, 0.1373], ["Mo", 0.3993, 0.7774, 0.067], ["Te", 0.0684, 0.4429, 0.9968], ["Te", 0.069, 0.4445, 0.1384], ["Mo", 0.4008, 0.2776, 0.069], ["Te", 0.0685, 0.943, 0.9971], ["Te", 0.0686, 0.9428, 0.1388], ["Mo", 0.5709, 0.6111, 0.0685], ["Te", 0.2343, 0.2752, 0.9977], ["Te", 0.2333, 0.2761, 0.1392], ["Mo", 0.7333, 0.9423, 0.0673], ["Te", 0.402, 0.6106, 0.9985], ["Te", 0.4008, 0.6103, 0.1372], ["Mo", 0.5696, 0.1111, 0.0683], ["Te", 0.2333, 0.7767, 0.9964], ["Te", 0.2337, 0.775, 0.138], ["Mo", 0.7358, 0.4424, 0.0696], ["Te", 0.4024, 0.1105, 0.9994], ["Te", 0.4009, 0.1095, 0.1384], ["Mo", 0.9022, 0.7779, 0.0677], ["Te", 0.5708, 0.4427, 0.9998], ["Te", 0.5686, 0.4438, 0.1396], ["Mo", 0.9029, 0.2783, 0.068], ["Te", 0.5675, 0.9444, 0.997], ["Te", 0.5651, 0.9418, 0.1367], ["O", 0.8952, 0.5189, 0.7498], ["Y", 0.547, 0.4832, 0.3979], ["Y", 0.6297, 0.2144, 0.5722], ["O", 0.6155, 0.4394, 0.3177], ["O", 0.185, 0.1819, 0.3108], ["Y", 0.8222, 0.168, 0.2643], ["O", 0.1943, 0.5646, 0.3159], ["O", 0.5418, 0.0616, 0.7193], ["O", 0.8938, 0.7568, 0.4461], ["O", 0.3187, 0.1509, 0.8795], ["O", 0.4072, 0.3941, 0.4595], ["O", 0.9824, 0.5645, 0.6393], ["Y", 0.5943, 0.0689, 0.7965], ["Y", 0.0969, 0.9424, 0.4467], ["Y", 0.7683, 0.5546, 0.8048], ["Y", 0.7963, 0.6011, 0.5122], ["O", 0.1586, 0.9467, 0.3581], ["O", 0.9478, 0.5607, 0.5103], ["Y", 0.9633, 0.4016, 0.8012], ["Y", 0.5477, 0.2526, 0.7164], ["O", 0.3986, 0.6506, 0.8182], ["O", 0.8151, 0.172, 0.43], ["Y", 0.1984, 0.3816, 0.3042], ["O", 0.7157, 0.4866, 0.4357], ["O", 0.6064, 0.5358, 0.5475], ["Y", 0.3805, 0.0511, 0.3593], ["O", 0.4532, 0.1757, 0.2854], ["Ga", 0.3303, 0.0935, 0.8107], ["Y", 0.2062, 0.7524, 0.3228], ["O", 0.1431, 0.585, 0.7861], ["O", 0.4147, 0.9008, 0.3408], ["O", 0.5565, 0.6823, 0.7266], ["O", 0.2027, 0.1512, 0.4688], ["O", 0.3005, 0.9345, 0.7924], ["O", 0.1359, 0.7837, 0.4778], ["O", 0.4666, 0.0408, 0.6227], ["O", 0.2016, 0.8889, 0.6179], ["Ga", 0.6369, 0.5812, 0.7063], ["O", 0.1215, 0.3674, 0.8303], ["O", 0.3489, 0.875, 0.5331], ["Ga", 0.9283, 0.1498, 0.3879], ["Y", 0.7308, 0.7994, 0.4354], ["O", 0.7466, 0.4273, 0.5709], ["O", 0.3604, 0.4237, 0.7965], ["O", 0.9252, 0.7439, 0.5874], ["Y", 0.9473, 0.76, 0.6776], ["Y", 0.1494, 0.3158, 0.6818], ["Ga", 0.063, 0.0251, 0.7576], ["O", 0.8128, 0.2732, 0.5266], ["Ga", 0.2251, 0.4964, 0.5754], ["O", 0.928, 0.0349, 0.5895], ["Ga", 0.458, 0.6667, 0.6632], ["O", 0.035, 0.1204, 0.7068], ["Ga", 0.5212, 0.5105, 0.2881], ["O", 0.2349, 0.251, 0.6244], ["Ga", 0.9039, 0.8759, 0.5643], ["Y", 0.7486, 0.8476, 0.3045], ["O", 0.4266, 0.5288, 0.3423], ["O", 0.7301, 0.6897, 0.3604], ["O", 0.8454, 0.4488, 0.855], ["O", 0.6208, 0.836, 0.3686], ["O", 0.615, 0.6635, 0.255], ["O", 0.6165, 0.9016, 0.7895], ["O", 0.9418, 0.9305, 0.2872], ["Y", 0.3062, 0.9393, 0.6963], ["O", 0.304, 0.6028, 0.6307], ["O", 0.8081, 0.0744, 0.3351], ["Ga", 0.3089, 0.8591, 0.4582], ["O", 0.7964, 0.6868, 0.7412], ["O", 0.5011, 0.1853, 0.8003], ["Ga", 0.2488, 0.5062, 0.7922], ["O", 0.575, 0.7974, 0.6169], ["O", 0.1459, 0.5744, 0.5425], ["Y", 0.2436, 0.2861, 0.8495], ["O", 0.4157, 0.4583, 0.8918], ["O", 0.9759, 0.0248, 0.396], ["O", 0.6022, 0.1866, 0.3772], ["O", 0.4601, 0.8596, 0.4457], ["O", 0.2661, 0.4046, 0.5321], ["O", 0.5405, 0.6417, 0.4413], ["Y", 0.6267, 0.0046, 0.3954], ["O", 0.4209, 0.7928, 0.7024], ["O", 0.2099, 0.1375, 0.7928], ["O", 0.235, 0.7251, 0.4033], ["Ga", 0.599, 0.6745, 0.5763], ["O", 0.0806, 0.3839, 0.6158], ["O", 0.5484, 0.5716, 0.6419], ["O", 0.6553, 0.0388, 0.5699], ["Y", 0.863, 0.6299, 0.3799], ["O", 0.9315, 0.4679, 0.4041], ["O", 0.9955, 0.3575, 0.7177], ["O", 0.2547, 0.9253, 0.2571], ["Ga", 0.4049, 0.5328, 0.4897], ["Ga", 0.84, 0.4769, 0.6819], ["O", 0.0293, 0.2168, 0.4991], ["O", 0.7467, 0.7817, 0.5337], ["Y", 0.1194, 0.7555, 0.7879], ["O", 0.7898, 0.0847, 0.6772], ["Y", 0.8308, 0.1091, 0.5166], ["O", 0.2603, 0.4936, 0.7211], ["Y", 0.9776, 0.4503, 0.3233], ["Y", 0.1879, 0.3177, 0.4474], ["O", 0.2749, 0.5353, 0.4438], ["O", 0.1488, 0.7437, 0.7069], ["Y", 0.1017, 0.7371, 0.5605], ["O", 0.5755, 0.2172, 0.494], ["Ga", 0.3373, 0.9888, 0.5758], ["Y", 0.4111, 0.6895, 0.3879], ["O", 0.325, 0.0143, 0.4418], ["O", 0.4602, 0.6579, 0.5384], ["O", 0.0118, 0.3173, 0.2701], ["Ga", 0.9011, 0.0278, 0.6619], ["Y", 0.5893, 0.9689, 0.6532], ["O", 0.6556, 0.6507, 0.8289], ["O", 0.3488, 0.1369, 0.6934], ["O", 0.5282, 0.3074, 0.6298], ["O", 0.0903, 0.9023, 0.7311], ["O", 0.7507, 0.5548, 0.6593], ["O", 0.3351, 0.1364, 0.5604], ["O", 0.9319, 0.956, 0.803], ["O", 0.8452, 0.8681, 0.681], ["O", 0.952, 0.7286, 0.8331], ["O", 0.6966, 0.9435, 0.4708], ["Ga", 0.635, 0.4667, 0.6057], ["Y", 0.757, 0.8304, 0.7721], ["Ga", 0.3582, 0.2504, 0.3071], ["Ga", 0.3544, 0.2083, 0.6293], ["O", 0.77, 0.3061, 0.2919], ["O", 0.049, 0.9562, 0.5272], ["O", 0.748, 0.303, 0.6711], ["O", 0.3767, 0.377, 0.2612], ["O", 0.6997, 0.9569, 0.2433], ["O", 0.7802, 0.2203, 0.7788], ["Y", 0.1027, 0.5779, 0.4556], ["O", 0.0007, 0.6376, 0.3203], ["Ga", 0.0649, 0.0194, 0.3331], ["Ga", 0.8302, 0.233, 0.7096], ["Y", 0.1355, 0.1583, 0.5499], ["O", 0.4078, 0.2582, 0.3776], ["Y", 0.9425, 0.4332, 0.5724], ["Y", 0.1451, 0.5732, 0.6893], ["O", 0.6063, 0.4426, 0.7468], ["Ga", 0.4876, 0.5593, 0.8305], ["Ga", 0.6174, 0.2842, 0.3166], ["Y", 0.4019, 0.212, 0.4706], ["Y", 0.7522, 0.3156, 0.4468], ["Y", 0.5295, 0.8614, 0.5264], ["Ga", 0.4786, 0.7617, 0.7641], ["O", 0.0735, 0.3061, 0.3762], ["H", 0.1856, 0.9422, 0.2544], ["H", 0.3322, 0.007, 0.2534], ["H", 0.5705, 0.6711, 0.2255], ["H", 0.6111, 0.926, 0.2382], ["H", 0.9484, 0.8064, 0.8318], ["H", 0.8505, 0.4571, 0.8924], ["H", 0.4652, 0.4801, 0.9233], ["H", 0.3972, 0.1821, 0.8979]]}, "definitions": "The barrier for holes is the channel's valence edge less the insulator's, and that for electrons is the insulator's conduction edge less the channel's. By our own rule, the glass's valence edge passes over one filled level for every 20 anions, which in oxides usually puts it 0.2 to 0.7 eV under the highest, and with nitrogen can put it further. Its conduction edge passes over up to as many empty levels that are spread over fewer than ten atoms.", "run_times": ["r²SCAN and HSE06 on the channel in our DFT code, 2 runs (3 to 12 atoms): 17 to 235 s each on 16 vCPUs (AMD EPYC, Intel Xeon).", "melt, quench and vibrations of the glass with PET-MAD, 6 runs (105 atoms): 2,072 to 2,583 s each on 4 vCPUs (AMD EPYC).", "r²SCAN relaxation of the glass in our DFT code, 6 runs (105 atoms): 153 to 570 s each on 16 vCPUs (AMD EPYC, Intel Xeon).", "levels of the glass in our DFT code, once with HSE06 and twice with dielectric-dependent PBE0, 6 runs (105 atoms): 259 to 563 s each on 16 vCPUs (AMD EPYC, Intel Xeon).", "melt and quench of the film with PET-MAD, 16 runs (157 atoms): 2,466 to 3,402 s each on 4 vCPUs (AMD EPYC).", "relaxation of the sheet on the film with PET-MAD and D3, 16 runs (193 atoms): 459 to 888 s each on 4 vCPUs (AMD EPYC, Intel Xeon).", "r²SCAN+rVV10 relaxation of the stack in our DFT code, 15 runs (193 atoms): 101 to 223 s each on 16 vCPUs (AMD EPYC, Intel Xeon).", "r²SCAN+rVV10 relaxation of the stack in our DFT code, with no result as it stopped with an error, 2 runs: 400 to 484 s each on 16 vCPUs (AMD EPYC)."]}